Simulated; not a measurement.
{"formula": "Li2O", "space_group": "Fm-3m", "property": "the elastic constants, and the bulk, shear and Young's moduli", "method": {"name": "small strains, starting from the crystal as relaxed in PBE+D3", "program": "our DFT code", "run_in": "PBE+D3", "as_run": ["Our DFT code strained the relaxed crystal, in PBE+D3."], "in_general": "The cell is strained slightly along each independent direction, its atoms are relaxed, and the elastic constants are read from the stresses, in the ground state's own method and magnetic order. The moduli are Hill's means for a dense polycrystal at 0 K. They say how a perfect crystal gives at first, and nothing of when it yields or breaks. Our DFT code, VASP or ABINIT gives the forces and stresses, and our own scripts fit the constants to them. Outside our DFT code they also relax the atoms, and they correct VASP's stress for its cutoff."}, "notes": ["Our DFT code strained the relaxed crystal, in PBE+D3."], "structure": {"cell": {"a": 4.524}, "sites": [["Li", "8c", 0.25, 0.25, 0.25], ["O", "4a", 0, 0, 0]], "relaxed_in": "PBE+D3", "starting_structure": "a measured one from the Crystallography Open Database"}, "values": {"bulk_modulus_in_GPa": 90, "shear_modulus_in_GPa": 79, "Young's_modulus_in_GPa": 183}, "notes_on_the_results": {"notes": ["Elastic constants in GPa (atoms relaxed under strains of about 1%): C₁₁ = 220, C₁₂ = 24.9, C₄₄ = 68.2.", "A polycrystal, by Hill's mean: bulk modulus 89.8 GPa, shear modulus 78.7 GPa, Young's modulus 183 GPa, Poisson's ratio 0.16."]}, "run_times": {"this_calculation": ["Our DFT code, PBE+D3 relaxation in a fixed cell for the elastic constants, 2 runs (3 atoms, 9×9×9 k-mesh, 3 steps): 6 to 8 s each on 4 vCPUs (Intel Xeon)."]}}